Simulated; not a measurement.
{"formula": "RaCN2", "space_group": "R-3m", "property": "spin–orbit splittings at the band edges", "method": {"name": "r²SCAN with spin–orbit coupling", "program": "dft", "known_error": "In our tests on 11 semiconductors with no atom heavier than tellurium, r²SCAN's split-off energies were typically 5% under the measured ones (in Carrier and Wei, arXiv:cond-mat/0403409), while its gaps are usually too narrow, and its spin splittings have had only one test against measurement (Sakano et al., arXiv:1205.3005)."}, "notes": ["The bands, and so the gap, were made self-consistent with spin–orbit coupling, with no atom moved.", "The crystal has an inversion, which with time reversal keeps every level twofold, so no band's spins are split.", "Coordinates of k are in the reciprocal axes of the conventional cell.", "The remaining notes are on the crystal's structure and ground state.", "Nearly all the compounds of Ra from which the hull is built are copies of like elements' compounds, so a missing competing phase is likelier than usual.", "The gap in r²SCAN is typically 20 to 30% too narrow, by our tests.", "With spin–orbit coupling a gap in r²SCAN is usually too narrow, so it needn't be nearer the real one than the gap without."], "caution": "The crystal's structure or ground state is in some doubt; see the notes after the results.", "values": {"r²SCAN_gap_without_the_coupling_eV": 2.78, "r²SCAN_gap_with_the_coupling_eV": 2.66, "valence_top_at": "zone-boundary point k = (0.5, 0, 0.5)", "conduction_bottom_at": "Γ", "valence_spin_splitting_meV": 0, "valence_spin_splitting_coefficient_α_eV_Å": 0, "conduction_spin_splitting_meV": 0, "conduction_spin_splitting_coefficient_α_eV_Å": 0}, "structure": {"cell": {"a": 4.453, "c": 15.469}, "sites": [["Ra", "3a", 0, 0, 0], ["C", "3b", 0, 0, 0.5], ["N", "6c", 0, 0, 0.4203]], "relaxed_in": "r²SCAN", "starting_structure": "a guess, made by putting other elements into another crystal's structure, with its cell estimated from like compounds, by learned potentials and a fit to DFT's volumes"}, "ground_state": {"method": "r²SCAN", "program": "dft", "energy_above_hull_meV_per_atom": 13, "magnetic_order": "none"}, "notes_on_the_results": {"notes": ["Without the coupling, neither edge is a threefold level that lies clear of the other bands, so no split-off energy is given.", "The remaining notes are on the crystal's structure and ground state.", "The crystal lies 13 meV per atom above another structure of this formula, one built by analogy with a form of SrCN₂, in space group Pnma."]}, "run_times": {"this_property": ["r²SCAN+SOC single point with band energies (4 atoms, 100 k-points, with a search for the band edges over many further k-points): 21 s on 16 vCPUs (Intel Xeon)."]}}